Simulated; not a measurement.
{"formula": "CoReF6", "space_group": "R-3", "property": "magnetic ground state among collinear orders", "method": {"name": "r²SCAN+U (U = 2.3 eV on Co)", "program": "dft", "known_error": "On oxides and halides with a U in our tests, it told rightly whether a magnet has a net moment or is an antiferromagnet in 158 of 184, missed measured ordered moments by 0.3 μB on average, and gave an order to 10 of 11 that really have none. Its competing phases and elements may have used any of our builds. Put on one zero, their energies agreed within 0.13 meV per atom in nine of ten, but about one magnetic run in fifty ended in another state."}, "notes": ["The moments are spins alone, and a site's is that within a sphere whose radius is about 0.4 of its atom's shortest bond. That holds only a third to three quarters of a 4d or 5d ion's spin.", "The values with spin–orbit coupling rest on a further run, with no atom moved and the spins started along c. All the others leave it out.", "With spin–orbit coupling a gap in r²SCAN+U is usually too narrow, so it needn't be nearer the real one than the gap without.", "The magnetic orders were compared without spin–orbit coupling, which is strong on Re, and can change which is lowest."], "caution": "Some of these results are doubtful; see the notes after them.", "structure": {"cell": {"a": 5.101, "c": 13.812}, "sites": [["Co", "3a", 0, 0, 0], ["Re", "3b", 0, 0, 0.5], ["F", "18f", 0.0083, 0.3665, 0.2487]], "relaxed_in": "r²SCAN+U (U = 2.3 eV on Co)", "starting_structure": "a calculated one, made by putting other elements into a structure from the Materials Project or the Crystallography Open Database and relaxing it with the learned potential PET-OMat"}, "values": {"magnetic_order": "ferrimagnetic", "kind_of_order_is_decided_in_this_method": true, "net_moment_μB_per_formula_unit": 0.0, "site_moments_μB": {"Co": 2.63, "Re": -1.47, "F": -0.04}, "with_spin_orbit": {"sizes_of_spin_moments_μB": {"Co": 2.63, "Re": 1.44}, "net_spin_moment_μB_per_formula_unit": 0.06}, "without_it_on_the_same_k_points": {"sizes_of_spin_moments_μB": {"Co": 2.63, "Re": 1.47}, "net_spin_moment_μB_per_formula_unit": 0.0}, "list_of_orders": [{"order": "the ground state's order (spins opposed in all of the Co–Re pairs at 3.76 Å, none of the Co–Co pairs at 5.15 Å and none of the Re–Re pairs at 5.15 Å)", "energy_meV_per_magnetic_atom": -40}, {"order": "spins opposed in 2/3 of the Co–Re pairs at 3.76 Å, 2/3 of the Co–Co pairs at 5.15 Å and 2/3 of the Re–Re pairs at 5.15 Å", "energy_meV_per_magnetic_atom": -27}, {"order": "spins opposed in half of the Co–Re pairs at 3.76 Å, 2/3 of the Co–Co pairs at 5.15 Å and 2/3 of the Re–Re pairs at 5.15 Å", "energy_meV_per_magnetic_atom": -20}, {"order": "parallel spins", "energy_meV_per_magnetic_atom": 0}]}, "ground_state": {"method": "r²SCAN+U", "program": "dft", "energy_above_hull_meV_per_atom": 0}, "notes_on_the_results": {"notes": ["By their coarse meshes of k-points, the list's energies can be several meV off.", "Spins are opposed in all of the Co–Re pairs at 3.74 Å and in none of the Co–Co pairs at 5.10 Å.", "This is the lowest state found from nine collinear starts. The list's distances and energies, per Co or Re atom, are from rougher runs with fewer k-points, on the structure relaxed from parallel spins. With the two compared states relaxed and with the full k-points, this state lies 42 meV per Co or Re atom below parallel spins. The list leaves out further states, from −20 up.", "The electrons with a U may settle in several states, and this is the lowest that a search found in this cell.", "The crystal has moments on Re, which has no U, and in our tests on such compounds the gap in r²SCAN+U was typically a third of HSE06's."]}}